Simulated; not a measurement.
{"formula": "MgRh2O4", "space_group": "Fd-3m", "property": "refractive index and optical absorption", "method": {"name": "r²SCAN by independent particles, moved to HSE06's gap, without excitons, local fields, phonons or spin–orbit coupling", "program": "dft", "known_error": "In our tests on 54 crystals with direct gaps over 1.2 eV, it missed the refractive index measured below the gap by 3% on average, while Abbe numbers were about a quarter too high, and absorption near the edge was often only half the measured."}, "notes": ["If this gap lies between the filled and the empty d levels of Rh, excitations within that shell can absorb light far below it.", "The onsets share the error of HSE06's gap. In our tests on 13 compounds of Ru, Rh or Os without moments, to which it gave under 2.3 eV, HSE06's gap was always wider than the measured one, by 0.35 eV on average.", "The remaining notes are on the crystal's structure and ground state.", "In our tests on compounds of Rh, Ir, Pd, Pt or Au with oxygen or a halogen, the gap in r²SCAN was typically 30 to 50% narrower than HSE06's, which may itself be too wide."], "values": {"refractive_index_at_long_wavelengths": 2.32, "electronic_permittivity": 5.4, "refractive_index_at_589_nm": 2.44, "abbe_number": 14, "onset_of_direct_absorption_at_1_per_μm_eV": 3.33, "onset_above_band_gap_eV": 0.23, "onset_of_direct_absorption_at_10_per_μm_eV": 3.51, "direct_absorption_at_589_nm_per_μm": 0, "efficiency_of_an_ideal_solar_cell_0.5_μm_thick_by_direct_absorption_percent": 2.4}, "structure": {"origin_choice": 2, "cell": {"a": 8.548}, "sites": [["Mg", "8a", 0.125, 0.125, 0.125], ["Rh", "16d", 0.5, 0.5, 0.5], ["O", "32e", 0.26, 0.26, 0.26]], "relaxed_in": "r²SCAN", "starting_structure": "a measured one from the Crystallography Open Database"}, "ground_state": {"method": "r²SCAN", "program": "dft", "energy_above_hull_meV_per_atom": 0, "magnetic_order": "none"}, "notes_on_the_results": {"notes": ["Every transition is moved up by 1.52 eV, which makes the least direct gap 3.10 eV, as in HSE06. That is also its band gap.", "The transition across r²SCAN's least direct gap, at X, is weak: its Kane energy 2|p|²/m is 0.02 eV, as a mean over polarisations. Several states lie at each end, and the Kane energy is summed over those at one end. No transition at that point up to 3.0 eV higher has a mean Kane energy of 1 eV.", "Up to 10 eV, the mean ε₂, smoothed, has peaks of 5.4 at 4.6 eV and 13 at 7.6 eV.", "Sunlight (AM1.5G) offers 1.3 mA/cm² above the band gap of 3.10 eV, of which a film 500 nm thick on a mirror, with no reflection at its front, absorbs 1.0. With only the radiative loss of a perfect absorber with that gap, a film's efficiency would be 2.4%."]}, "run_times": {"this_property": ["HSE06 single point (14 atoms, 4×4×4 k-mesh): 8 s on 16 vCPUs (AMD EPYC).", "r²SCAN single point with independent-particle optics, 2 runs (14 atoms, 5×5×5 k-mesh): 5 s (1 k-point for the optics, 40 empty bands) and 46 s (57 empty bands) on 4 vCPUs (AMD EPYC).", "Together these used 5.5 vCPU-minutes."]}}